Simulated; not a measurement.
{"defect": "Al in place of Hf", "place": "10.6 Å from the electrode's outer plane at interface 2, in the monoclinic HfO₂", "stack": "monoclinic HfO₂(010) between W(110) electrodes with 5.6 more O per nm²", "series": ["Al in place of the oxide's cation, in a stack of monoclinic HfO₂(010) between W(110) electrodes with 5.6 more O per nm², by its depth", "Impurities in place of the oxide's cation in the middle of the oxide, in a stack of monoclinic HfO₂(010) between W(110) electrodes with 5.6 more O per nm², by the element", "Al in place of the oxide's cation in the middle of the oxide, for monoclinic HfO₂ between electrodes, by the electrode"], "model": "The clean cell has 255 atoms and an area of 107 Å², with sides of 10.6 and 10.2 Å. It repeats the electrode and the oxide with no vacuum, so it's a shorted capacitor with two interfaces, whose outer planes of metal are 21.5 Å apart. The electrode is 5 atomic planes of bcc W(110). It's strained by +1.9% and −1.6% in the plane, to fit the oxide, which has r²SCAN's lattice. The oxide has 6 O atoms beyond its formula for each interface. From interface 1 to 2, its planes of 8 cations have 14, 16, 16, 16, 16, 16, 16 and 14 O atoms before, between and after them. The learned potential PET-MAD annealed its faces from 2200 K, with springs that kept the electrode whole and the layers from mixing. r²SCAN took the lowest of 3 such stacks, tried 28 local disturbances on it (none of the last round lowered it by over 0.06 eV), and relaxed its atoms and period. It is one model, and a real interface has many structures.", "method": "Plane-wave PAW DFT, with waves that fade out about a cutoff of 510 eV and end at 561, a shifted 2×2×1 k-mesh and 0.2 eV of Gaussian smearing, extrapolated to none. The meta-GGA r²SCAN and the screened hybrid HSE06 each relaxed all the atoms, and the meta-GGA LAK is a single point on r²SCAN's structures. Each functional's last run had a search for lower electronic states, and a free spin unless a note says otherwise. A hybrid gives the oxide the widest gap of these, and is the least suited to the metal. The learned potential PET-MAD relaxed 14 starts at this site. r²SCAN relaxed 4 of the resulting forms, and then the lowest with its ions moved as for a higher and a lower charge. HSE06 began from r²SCAN's lowest, from any near rival of another charge, and with those moves if a level lay near the Fermi level. Before r²SCAN's lowest form was chosen, another learned potential relaxed 64 distortions of the best so far, and r²SCAN relaxed 1 of the new forms that it gave. The lattice is the clean stack's. Every formation energy includes r²SCAN's step to a 4×4×1 mesh, which is +0.00 eV. The oxide's band edges are its bulk's in the same functional, lined up by the potential at its inner atoms. The cell is neutral, so any charge on the defect comes from the electrodes, whose Fermi level sets it. Every value is for this cell's 9.4 × 10¹³ defects per cm², with no correction to a lone defect. Inside the oxide that density favours smaller charges, lowers a positive defect's levels and raises a negative one's. No value has vibrations or temperature.", "known_errors": "Against 10 measured barriers for electrons, in stacks with stoichiometric interfaces, HSE06 was 1.34 eV off on average (42% of their size), mostly too low. That failed our check, as it did no better between like cases than predicting no change. Against 8 measured barriers for electrons, in stacks with oxidised interfaces, HSE06 was 0.80 eV off on average (25% of their size), mostly too low. That failed our check, as it did no better between like cases than predicting no change. A defect's shift of the barrier had the measured sign in 9 of 9 cases in HSE06, as a median over sites, though 7 of those medians were under 0.1 eV. No formation energy or size of a shift was checked. Where this model's barriers differ from a real gate's, a defect inside the oxide can take another charge there, and its energy differs by about its charge times that. In r²SCAN, doubling the cell's area (at one k-point) lowered the formation energies of charged defects inside the oxide by 0.07 to 0.21 eV in HfO₂ (four cases, averaging 3.5% of their mean size) and by 0.4 to 0.5 eV in SiO₂ (three, 23%). It moved two in amorphous Al₂O₃ by −0.1 and +0.7 eV, the second of which had rebuilt the small cell's glass, and two at an interface by up to 0.06 eV. A harder search, from other random starts, agreed within 0.02 eV in 22 of 23 sampled cases, and lowered one O vacancy in a glass by 1.4 eV (23%). Both used only PET-MAD. Further starts from another learned potential lowered 5 of 50 cases by over 0.1 eV, by a median of 0.4 eV (19%) and up to 4.8, and the method says whether this case had those. No search annealed, so a lower form can still be missed, above all in a glass.", "notes": ["In HSE06 the bonding also changed over 5 Å from the defect (W1–O238), which is particular to this model, and the bands' shifts include that dipole."], "conventions": "A formation energy exchanges atoms with fcc Al and hcp Hf. A solid element has its r²SCAN structure and no spin, and a hybrid's energy for a metal is a doubtful zero. Edges and peaks count from the Fermi level, and the near atoms' places from the defect, with z rising through the oxide from interface 1 to 2. The barrier runs from the Fermi level to the oxide's conduction edge, and HSE06's is for its own relaxed stack. The bands' shift fades towards a far electrode because the two are shorted. A peak is one in the density of Kohn–Sham states on the oxide's atoms near the defect, between −5 and +2.8 eV, and isn't a charge transition level. An orbital of both spins that lay wholly on those atoms would count as two states. The defect's charge state counts from the clean site, and is inferred from the count of electrons, the spin and the electrode's gain of Bader electrons, where those agree. Other charge states are given if they were found within 0.7 eV in r²SCAN, or 0.35 in HSE06. The electrode's gain is a tenth to four fifths of the charge, since the oxide's polarisation offsets part of it, and its outer layer can take part.", "the_site_in_the_clean_stack_in_r²SCAN": [{"atom": "Hf163", "bonds_angstrom": ["O 2.04", "O 2.05", "O 2.13", "O 2.15", "O 2.15", "O 2.23", "O 2.27"], "bader_charge": 2.73}], "formation_energy_eV": {"HSE06": 2.51, "LAK": 2.34, "r²SCAN": 2.41}, "inferred_charge_state": {"HSE06": "−1", "LAK": "−1", "r²SCAN": "−1"}, "electron_barrier_of_the_clean_interface_eV": {"HSE06": 1.92, "LAK": 1.65, "r²SCAN": 1.51}, "agreement_of_the_functionals": {"formation_energy": "the same sign in all, with a spread of 0.17 eV, or 7% of its mean size"}, "relaxed_structure": {"HSE06": {"bonds_angstrom": {"Al256": {"O155": 1.85, "O167": 1.91, "O179": 1.92, "O173": 2.03, "O151": 2.14, "O147": 2.21}}, "new_bonds_between_host_atoms_angstrom": {"W1–O238": 2.37}, "largest_move_of_a_host_atom_angstrom": {"within 5 Å": 0.31, "beyond": 0.32}, "near_atoms_angstrom": {"Al256": [0.0, 0.0, 0.0], "O155": [-0.12, 1.52, -1.06], "O167": [1.56, 0.88, 0.67], "O179": [-1.02, 0.76, 1.44], "O173": [0.93, -1.47, 1.05], "O151": [-1.38, -1.02, -1.28], "O147": [1.21, -1.02, -1.54], "O169": [-1.76, -1.75, 1.25], "Hf159": [1.6, 2.6, -0.39], "Hf183": [2.45, -0.17, 2.15], "Hf157": [2.37, -2.41, -0.38], "Hf137": [-0.23, -2.38, -2.48], "Hf182": [-2.77, -0.21, 2.14], "Hf185": [-0.24, -2.4, 2.57], "O143": [2.53, 1.57, -1.9], "O175": [0.24, 3.48, 1.17], "O142": [-2.79, 1.57, -1.89]}}, "r²SCAN": {"bonds_angstrom": {"Al256": {"O155": 1.85, "O167": 1.92, "O179": 1.93, "O173": 2.04, "O151": 2.1, "O147": 2.18}}, "largest_move_of_a_host_atom_angstrom": {"within 5 Å": 0.32, "beyond": 0.13}}}, "other_minima_without_the_electronic_search": {"r²SCAN": [{"eV_higher": 1.18, "bonded_to": "four O"}]}, "electrons": {"HSE06": {"oxide_edges_nearest_the_defect_in_the_clean_stack_eV": {"valence": -4.0, "conduction": 1.68}, "those_edges_as_the_layer_of_defects_shifts_them_eV": {"valence": -3.73, "conduction": 1.95}, "peaks_that_it_adds_in_that_gap": "none found", "bader_electrons_gained_by_the_electrode": -0.42, "bader_charges": {"Al256": 2.59, "O155": -1.45, "O167": -1.44, "O179": -1.47, "O173": -1.49, "O151": -1.46, "O147": -1.44}, "their_changes_from_the_clean_stack": {"O155": -0.09, "O167": -0.08, "O179": -0.11, "O173": -0.08, "O151": -0.05, "O147": -0.03}, "spin_on_the_near_atoms_muB": 0.0, "shift_of_the_oxide's_bands_eV_by_distance_from_that_interface": {"4 Å": 0.08, "7 Å": 0.22, "11 Å": 0.28, "15 Å": 0.21, "18 Å": 0.11}}, "LAK": {"oxide_edges_nearest_the_defect_in_the_clean_stack_eV": {"valence": -3.38, "conduction": 1.42}, "those_edges_as_the_layer_of_defects_shifts_them_eV": {"valence": -3.06, "conduction": 1.74}, "peaks_that_it_adds_in_that_gap": "none found", "bader_electrons_gained_by_the_electrode": -0.4, "bader_charges": {"Al256": 2.6, "O155": -1.46, "O167": -1.45, "O179": -1.47, "O173": -1.49, "O151": -1.47, "O147": -1.44}, "their_changes_from_the_clean_stack": {"O155": -0.09, "O167": -0.08, "O179": -0.11, "O173": -0.07, "O151": -0.06, "O147": -0.03}, "spin_on_the_near_atoms_muB": 0.0, "shift_of_the_oxide's_bands_eV_by_distance_from_that_interface": {"4 Å": 0.12, "7 Å": 0.27, "11 Å": 0.32, "15 Å": 0.24, "18 Å": 0.13}}, "r²SCAN": {"oxide_edges_nearest_the_defect_in_the_clean_stack_eV": {"valence": -3.28, "conduction": 1.3}, "those_edges_as_the_layer_of_defects_shifts_them_eV": {"valence": -2.97, "conduction": 1.61}, "peaks_that_it_adds_in_that_gap": "none found", "bader_electrons_gained_by_the_electrode": -0.37, "bader_charges": {"Al256": 2.6, "O155": -1.44, "O167": -1.42, "O179": -1.45, "O173": -1.47, "O151": -1.45, "O147": -1.42}, "their_changes_from_the_clean_stack": {"O155": -0.1, "O167": -0.08, "O179": -0.11, "O173": -0.08, "O151": -0.06, "O147": -0.03}, "spin_on_the_near_atoms_muB": 0.0, "shift_of_the_oxide's_bands_eV_by_distance_from_that_interface": {"4 Å": 0.12, "7 Å": 0.26, "11 Å": 0.31, "15 Å": 0.23, "18 Å": 0.12}}}, "run_times": ["search of the defect's forms with the learned potential PET-MAD (255 atoms): 136 s on 16 vCPUs (Intel Xeon).", "relaxation with r²SCAN (255 atoms): 265 s on 16 vCPUs (AMD EPYC).", "single point with r²SCAN, 4 runs (255 atoms): 250 to 1,319 s each on 32 vCPUs (AMD EPYC, Intel Xeon).", "relaxation with r²SCAN, 7 runs (255 atoms): 417 to 1,033 s each on 32 vCPUs (AMD EPYC, Intel Xeon).", "relaxations with a learned potential, and not DFT (255 atoms): 16 s on one shared H100.", "single point with HSE06, 2 runs (255 atoms): 220 s each on one H200.", "relaxation with HSE06 (255 atoms): 44 s on one H200.", "relaxation with HSE06, 2 runs (255 atoms): 38 to 80 s each on one H100.", "single point with HSE06 (255 atoms): 293 s on one H100.", "single point with LAK, 2 runs (255 atoms): 1,233 to 3,253 s each on 32 vCPUs (AMD EPYC, Intel Xeon)."]}